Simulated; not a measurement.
{"series": "On HfF₄(100), a reagent hands one Br to one Hf atom, and leaves with one of the surface's halogen atoms", "what_changes": "the reagent", "about": "These values are gathered from the members' own records, and the series may have further members that aren't given here. A pair of members is compared in the methods that have both. The methods disagree on it if two put it in opposite orders, each by more than any stated margin, and it's otherwise too close to tell if one is within that margin. Signs are counted likewise. A percentage is null where the mean size is within the margin. Agreement between methods doesn't show that they're right.", "quantities": [{"quantity": "the barrier from the lowest earlier minimum on the surface to the saddle, in eV", "methods_and_checks": ["A model of a step in thermal atomic layer etching. Materials and reagents are varied systematically, so this pair needn't be a known or workable etch. A star marks what is bound to the surface. Each gas is the one written molecule, though some would condense or form dimers, as those of Al and Ga do strongly. Plane-wave PAW DFT on slabs in the DFT code, with no zero-point terms. A learned potential proposed the structures, r²SCAN+rVV10 converged them, and any other method is a single point on those. This sort missed our check against the temperatures at which chlorosilanes begin to exchange Cl for F on fluoride powders, which tests only an order. Over 14 cases, the path's highest point over the free reagent in r²SCAN+rVV10 put 16 of 22 like pairs (73%) in the measured order, where the mark was 75% and chance gives 50%. No other reagent or sort of surface was tested. Si(CH₃)₄, which doesn't react, lay above SiCl₄ on 5 of the 5 fluorides that have both values, where the mark was 5 of 6. No single step's measured barrier was found. RPBE has no dispersion term, so can put a state that dispersion binds, as it does a large adsorbed molecule, far too high. The methods' agreement is therefore also counted without it. A search with twice the effort and another seed led DFT to a highest saddle or a product over 0.1 eV lower in 8 of 28 repeated cases (by up to 1.19 eV), and to another sort of outcome in 3. On bare oxides alone, it found a lower one in 4 of 7. "], "members": [{"member": "BBr₃", "note": "No reliable value was found."}, {"member": "HBr", "note": "F* + HBr → Br* + HF. H goes to a terminal F of the same Hf atom. In r²SCAN+rVV10 this path's own products lie 0.3 eV above the saddle. In r²SCAN+rVV10 another proposed path, which wasn't followed, has a saddle 0.2 eV lower. Its own record lists a doubt.", "r²SCAN+rVV10": 0.6, "HSE06-D3(BJ)": 0.59, "rev-vdW-DF2": 0.54, "RPBE": 0.32, "ωB97M-V": 0.68}, {"member": "SiBr₄", "note": "F* + SiBr₄ → Br* + SiFBr₃. Si goes to a terminal F that isn't bonded to that Hf atom. Its own record lists a doubt.", "r²SCAN+rVV10": 0.79, "HSE06-D3(BJ)": 0.85, "rev-vdW-DF2": 0.87, "RPBE": 1.18, "ωB97M-V": 0.82}], "agreement": {"margin": 0.03, "all methods but RPBE": {"on_each_member's_sign": {"agree": 2, "disagree": 0}, "on_each_pair's_order": {"agree": 1, "disagree": 0}}, "all methods": {"on_each_member's_sign": {"agree": 2, "disagree": 0}, "on_each_pair's_order": {"agree": 1, "disagree": 0}}, "HSE06-D3(BJ) against r²SCAN+rVV10": {"on_each_member's_sign": {"agree": 2, "disagree": 0}, "on_each_pair's_order": {"agree": 1, "disagree": 0}, "mean_difference": 0.025, "mean_absolute_difference_as_percent_of_the_mean_size": 5.0, "mean_absolute_difference_in_changes_between_members_as_percent_of_their_mean_size": 36.8}, "rev-vdW-DF2 against r²SCAN+rVV10": {"on_each_member's_sign": {"agree": 2, "disagree": 0}, "on_each_pair's_order": {"agree": 1, "disagree": 0}, "mean_difference": 0.01, "mean_absolute_difference_as_percent_of_the_mean_size": 10.1, "mean_absolute_difference_in_changes_between_members_as_percent_of_their_mean_size": 73.7}, "ωB97M-V against r²SCAN+rVV10": {"on_each_member's_sign": {"agree": 2, "disagree": 0}, "on_each_pair's_order": {"agree": 1, "disagree": 0}, "mean_difference": 0.055, "mean_absolute_difference_as_percent_of_the_mean_size": 7.9, "mean_absolute_difference_in_changes_between_members_as_percent_of_their_mean_size": 26.3}, "RPBE against r²SCAN+rVV10": {"on_each_member's_sign": {"agree": 2, "disagree": 0}, "on_each_pair's_order": {"agree": 1, "disagree": 0}, "mean_difference": 0.055, "mean_absolute_difference_as_percent_of_the_mean_size": 48.2, "mean_absolute_difference_in_changes_between_members_as_percent_of_their_mean_size": 352.6}}}, {"quantity": "the largest rise on the whole way from the reactants to the products, any desorption included, in eV", "methods_and_checks": ["A model of a step in thermal atomic layer etching. Materials and reagents are varied systematically, so this pair needn't be a known or workable etch. A star marks what is bound to the surface. Each gas is the one written molecule, though some would condense or form dimers, as those of Al and Ga do strongly. Plane-wave PAW DFT on slabs in the DFT code, with no zero-point terms. A learned potential proposed the structures, r²SCAN+rVV10 converged them, and any other method is a single point on those. This sort missed our check against the temperatures at which chlorosilanes begin to exchange Cl for F on fluoride powders, which tests only an order. Over 14 cases, the path's highest point over the free reagent in r²SCAN+rVV10 put 16 of 22 like pairs (73%) in the measured order, where the mark was 75% and chance gives 50%. No other reagent or sort of surface was tested. Si(CH₃)₄, which doesn't react, lay above SiCl₄ on 5 of the 5 fluorides that have both values, where the mark was 5 of 6. No single step's measured barrier was found. RPBE has no dispersion term, so can put a state that dispersion binds, as it does a large adsorbed molecule, far too high. The methods' agreement is therefore also counted without it. A search with twice the effort and another seed led DFT to a highest saddle or a product over 0.1 eV lower in 8 of 28 repeated cases (by up to 1.19 eV), and to another sort of outcome in 3. On bare oxides alone, it found a lower one in 4 of 7. "]}, {"quantity": "the saddle's energy from the gas, in eV", "methods_and_checks": ["A model of a step in thermal atomic layer etching. Materials and reagents are varied systematically, so this pair needn't be a known or workable etch. A star marks what is bound to the surface. Each gas is the one written molecule, though some would condense or form dimers, as those of Al and Ga do strongly. Plane-wave PAW DFT on slabs in the DFT code, with no zero-point terms. A learned potential proposed the structures, r²SCAN+rVV10 converged them, and any other method is a single point on those. This sort missed our check against the temperatures at which chlorosilanes begin to exchange Cl for F on fluoride powders, which tests only an order. Over 14 cases, the path's highest point over the free reagent in r²SCAN+rVV10 put 16 of 22 like pairs (73%) in the measured order, where the mark was 75% and chance gives 50%. No other reagent or sort of surface was tested. Si(CH₃)₄, which doesn't react, lay above SiCl₄ on 5 of the 5 fluorides that have both values, where the mark was 5 of 6. No single step's measured barrier was found. RPBE has no dispersion term, so can put a state that dispersion binds, as it does a large adsorbed molecule, far too high. The methods' agreement is therefore also counted without it. A search with twice the effort and another seed led DFT to a highest saddle or a product over 0.1 eV lower in 8 of 28 repeated cases (by up to 1.19 eV), and to another sort of outcome in 3. On bare oxides alone, it found a lower one in 4 of 7. "], "members": [{"member": "BBr₃", "note": "F* + BBr₃ → Br* + BFBr₂. B goes to a terminal F of the same Hf atom. In r²SCAN+rVV10 another proposed path, which wasn't followed, has a saddle 0.4 eV lower. Its own record lists a doubt.", "r²SCAN+rVV10": -0.32, "HSE06-D3(BJ)": -0.31, "rev-vdW-DF2": -0.12, "RPBE": 0.72, "ωB97M-V": -0.35}, {"member": "HBr", "note": "F* + HBr → Br* + HF. H goes to a terminal F of the same Hf atom. In r²SCAN+rVV10 this path's own products lie 0.3 eV above the saddle. In r²SCAN+rVV10 another proposed path, which wasn't followed, has a saddle 0.2 eV lower. Its own record lists a doubt.", "r²SCAN+rVV10": -0.1, "HSE06-D3(BJ)": -0.01, "rev-vdW-DF2": 0.03, "RPBE": 0.53, "ωB97M-V": 0.04}, {"member": "SiBr₄", "note": "F* + SiBr₄ → Br* + SiFBr₃. Si goes to a terminal F that isn't bonded to that Hf atom. Its own record lists a doubt.", "r²SCAN+rVV10": 0.17, "HSE06-D3(BJ)": 0.23, "rev-vdW-DF2": 0.49, "RPBE": 1.87, "ωB97M-V": 0.18}], "agreement": {"margin": 0.03, "all methods but RPBE": {"on_each_member's_sign": {"agree": 2, "disagree": 1}, "on_each_pair's_order": {"agree": 3, "disagree": 0}}, "all methods": {"on_each_member's_sign": {"agree": 1, "disagree": 2}, "on_each_pair's_order": {"agree": 2, "disagree": 1}}, "HSE06-D3(BJ) against r²SCAN+rVV10": {"on_each_member's_sign": {"agree": 2, "disagree": 0, "too_close_to_tell": 1}, "on_each_pair's_order": {"agree": 3, "disagree": 0}, "mean_difference": 0.0533, "mean_absolute_difference_as_percent_of_the_mean_size": 27.1, "mean_absolute_difference_in_changes_between_members_as_percent_of_their_mean_size": 16.3}, "rev-vdW-DF2 against r²SCAN+rVV10": {"on_each_member's_sign": {"agree": 2, "disagree": 0, "too_close_to_tell": 1}, "on_each_pair's_order": {"agree": 3, "disagree": 0}, "mean_difference": 0.217, "mean_absolute_difference_as_percent_of_the_mean_size": 110.2, "mean_absolute_difference_in_changes_between_members_as_percent_of_their_mean_size": 38.8}, "ωB97M-V against r²SCAN+rVV10": {"on_each_member's_sign": {"agree": 2, "disagree": 1}, "on_each_pair's_order": {"agree": 3, "disagree": 0}, "mean_difference": 0.04, "mean_absolute_difference_as_percent_of_the_mean_size": 30.5, "mean_absolute_difference_in_changes_between_members_as_percent_of_their_mean_size": 34.7}, "RPBE against r²SCAN+rVV10": {"on_each_member's_sign": {"agree": 1, "disagree": 2}, "on_each_pair's_order": {"agree": 2, "disagree": 1}, "mean_difference": 1.12, "mean_absolute_difference_as_percent_of_the_mean_size": 571.2, "mean_absolute_difference_in_changes_between_members_as_percent_of_their_mean_size": 218.4}}}, {"quantity": "the adsorption energy, in eV", "methods_and_checks": ["A model of a step in thermal atomic layer etching. Materials and reagents are varied systematically, so this pair needn't be a known or workable etch. A star marks what is bound to the surface. Each gas is the one written molecule, though some would condense or form dimers, as those of Al and Ga do strongly. Plane-wave PAW DFT on slabs in the DFT code, with no zero-point terms. A learned potential proposed the structures, r²SCAN+rVV10 converged them, and any other method is a single point on those. This sort missed our check against the temperatures at which chlorosilanes begin to exchange Cl for F on fluoride powders, which tests only an order. Over 14 cases, the path's highest point over the free reagent in r²SCAN+rVV10 put 16 of 22 like pairs (73%) in the measured order, where the mark was 75% and chance gives 50%. No other reagent or sort of surface was tested. Si(CH₃)₄, which doesn't react, lay above SiCl₄ on 5 of the 5 fluorides that have both values, where the mark was 5 of 6. No single step's measured barrier was found. RPBE has no dispersion term, so can put a state that dispersion binds, as it does a large adsorbed molecule, far too high. The methods' agreement is therefore also counted without it. A search with twice the effort and another seed led DFT to a highest saddle or a product over 0.1 eV lower in 8 of 28 repeated cases (by up to 1.19 eV), and to another sort of outcome in 3. On bare oxides alone, it found a lower one in 4 of 7. "], "members": [{"member": "BBr₃", "note": "F* + BBr₃ → Br* + BFBr₂. The gas is bound as an adduct, by its B to the surface's F. Its own record lists a doubt.", "r²SCAN+rVV10": -0.73, "HSE06-D3(BJ)": -0.61, "rev-vdW-DF2": -0.37, "RPBE": 0.81, "ωB97M-V": -0.7}, {"member": "HBr", "note": "F* + HBr → Br* + HF. Its own record lists a doubt.", "r²SCAN+rVV10": -0.7, "HSE06-D3(BJ)": -0.6, "rev-vdW-DF2": -0.5, "RPBE": 0.21, "ωB97M-V": -0.64}, {"member": "SiBr₄", "note": "F* + SiBr₄ → Br* + SiFBr₃. Its own record lists a doubt.", "r²SCAN+rVV10": -0.62, "HSE06-D3(BJ)": -0.63, "rev-vdW-DF2": -0.38, "RPBE": 0.69, "ωB97M-V": -0.64}], "agreement": {"margin": 0.03, "all methods but RPBE": {"on_each_member's_sign": {"agree": 3, "disagree": 0}, "on_each_pair's_order": {"agree": 0, "disagree": 1, "too_close_to_tell": 2}}, "all methods": {"on_each_member's_sign": {"agree": 0, "disagree": 3}, "on_each_pair's_order": {"agree": 0, "disagree": 2, "too_close_to_tell": 1}}, "HSE06-D3(BJ) against r²SCAN+rVV10": {"on_each_member's_sign": {"agree": 3, "disagree": 0}, "on_each_pair's_order": {"agree": 0, "disagree": 0, "too_close_to_tell": 3}, "mean_difference": 0.07, "mean_absolute_difference_as_percent_of_the_mean_size": 11.2, "mean_absolute_difference_in_changes_between_members_as_percent_of_their_mean_size": 118.2}, "rev-vdW-DF2 against r²SCAN+rVV10": {"on_each_member's_sign": {"agree": 3, "disagree": 0}, "on_each_pair's_order": {"agree": 1, "disagree": 0, "too_close_to_tell": 2}, "mean_difference": 0.267, "mean_absolute_difference_as_percent_of_the_mean_size": 39.0, "mean_absolute_difference_in_changes_between_members_as_percent_of_their_mean_size": 145.5}, "ωB97M-V against r²SCAN+rVV10": {"on_each_member's_sign": {"agree": 3, "disagree": 0}, "on_each_pair's_order": {"agree": 1, "disagree": 0, "too_close_to_tell": 2}, "mean_difference": 0.0233, "mean_absolute_difference_as_percent_of_the_mean_size": 5.4, "mean_absolute_difference_in_changes_between_members_as_percent_of_their_mean_size": 72.7}, "RPBE against r²SCAN+rVV10": {"on_each_member's_sign": {"agree": 0, "disagree": 3}, "on_each_pair's_order": {"agree": 1, "disagree": 1, "too_close_to_tell": 1}, "mean_difference": 1.25, "mean_absolute_difference_as_percent_of_the_mean_size": 183.4, "mean_absolute_difference_in_changes_between_members_as_percent_of_their_mean_size": 572.7}}}, {"quantity": "the reaction energy, in eV", "methods_and_checks": ["A model of a step in thermal atomic layer etching. Materials and reagents are varied systematically, so this pair needn't be a known or workable etch. A star marks what is bound to the surface. Each gas is the one written molecule, though some would condense or form dimers, as those of Al and Ga do strongly. Plane-wave PAW DFT on slabs in the DFT code, with no zero-point terms. A learned potential proposed the structures, r²SCAN+rVV10 converged them, and any other method is a single point on those. This sort missed our check against the temperatures at which chlorosilanes begin to exchange Cl for F on fluoride powders, which tests only an order. Over 14 cases, the path's highest point over the free reagent in r²SCAN+rVV10 put 16 of 22 like pairs (73%) in the measured order, where the mark was 75% and chance gives 50%. No other reagent or sort of surface was tested. Si(CH₃)₄, which doesn't react, lay above SiCl₄ on 5 of the 5 fluorides that have both values, where the mark was 5 of 6. No single step's measured barrier was found. RPBE has no dispersion term, so can put a state that dispersion binds, as it does a large adsorbed molecule, far too high. The methods' agreement is therefore also counted without it. A search with twice the effort and another seed led DFT to a highest saddle or a product over 0.1 eV lower in 8 of 28 repeated cases (by up to 1.19 eV), and to another sort of outcome in 3. On bare oxides alone, it found a lower one in 4 of 7. "], "members": [{"member": "BBr₃", "note": "F* + BBr₃ → Br* + BFBr₂. Its own record lists a doubt.", "r²SCAN+rVV10": -0.45, "HSE06-D3(BJ)": -0.48, "rev-vdW-DF2": -0.37, "RPBE": -0.21, "ωB97M-V": -0.48}, {"member": "HBr", "note": "F* + HBr → Br* + HF. Its own record lists a doubt.", "r²SCAN+rVV10": 0.24, "HSE06-D3(BJ)": 0.12, "rev-vdW-DF2": 0.27, "RPBE": 0.41, "ωB97M-V": 0.23}, {"member": "SiBr₄", "note": "F* + SiBr₄ → Br* + SiFBr₃. The surface after is in the lowest form that was found with the ligand on that atom, and not the path's own. Its own record lists a doubt.", "r²SCAN+rVV10": -0.31, "rev-vdW-DF2": -0.21, "RPBE": -0.06, "HSE06-D3(BJ)": -0.28, "ωB97M-V": -0.3}], "agreement": {"margin": 0.03, "all methods but RPBE": {"on_each_member's_sign": {"agree": 3, "disagree": 0}, "on_each_pair's_order": {"agree": 3, "disagree": 0}}, "all methods": {"on_each_member's_sign": {"agree": 3, "disagree": 0}, "on_each_pair's_order": {"agree": 3, "disagree": 0}}, "HSE06-D3(BJ) against r²SCAN+rVV10": {"on_each_member's_sign": {"agree": 3, "disagree": 0}, "on_each_pair's_order": {"agree": 3, "disagree": 0}, "mean_difference": -0.04, "mean_absolute_difference_as_percent_of_the_mean_size": 18.0, "mean_absolute_difference_in_changes_between_members_as_percent_of_their_mean_size": 21.7}, "rev-vdW-DF2 against r²SCAN+rVV10": {"on_each_member's_sign": {"agree": 3, "disagree": 0}, "on_each_pair's_order": {"agree": 3, "disagree": 0}, "mean_difference": 0.07, "mean_absolute_difference_as_percent_of_the_mean_size": 21.0, "mean_absolute_difference_in_changes_between_members_as_percent_of_their_mean_size": 10.1}, "ωB97M-V against r²SCAN+rVV10": {"on_each_member's_sign": {"agree": 3, "disagree": 0}, "on_each_pair's_order": {"agree": 3, "disagree": 0}, "mean_difference": -0.01, "mean_absolute_difference_as_percent_of_the_mean_size": 5.0, "mean_absolute_difference_in_changes_between_members_as_percent_of_their_mean_size": 5.8}, "RPBE against r²SCAN+rVV10": {"on_each_member's_sign": {"agree": 3, "disagree": 0}, "on_each_pair's_order": {"agree": 3, "disagree": 0}, "mean_difference": 0.22, "mean_absolute_difference_as_percent_of_the_mean_size": 66.0, "mean_absolute_difference_in_changes_between_members_as_percent_of_their_mean_size": 11.6}}}]}